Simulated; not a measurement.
{"formula": "YAgPb", "space_group": "P-62m", "property": "band gap", "method": {"name": "HSE06, without phonons or spin–orbit coupling, but for the values that name the coupling", "program": "dft", "known_error": "In our tests HSE06 closed several narrow gaps, of up to 0.3 eV, and an optical one of 0.75 eV. A zero can also be false where the real crystal has a lower symmetry."}, "notes": ["The remaining notes are on the crystal's structure and ground state.", "A real form can lie above another if it is made at high pressure or temperature. DFT can also misrank two forms, as r²SCAN puts rutile above anatase, and hcp Co above bcc."], "caution": "The crystal's structure or ground state is in some doubt; see the notes after the results.", "values": {"band_gap_eV": 0.0, "band_gap_with_spin_orbit_eV": 0.0}, "structure": {"cell": {"a": 7.527, "c": 4.513}, "sites": [["Y", "3f", 0.4241, 0, 0], ["Ag", "3g", 0.7527, 0, 0.5], ["Pb", "1a", 0, 0, 0], ["Pb", "2d", "1/3", "2/3", 0.5]], "relaxed_in": "r²SCAN", "starting_structure": "a calculated one from the Materials Project"}, "ground_state": {"method": "r²SCAN", "program": "dft", "energy_above_hull_meV_per_atom": 20, "band_gap_eV": 0.0, "band_gap_with_spin_orbit_eV": 0.0, "magnetic_order": "none"}, "notes_on_the_results": {"notes": ["The valence and conduction bands overlap, by at least 0.33 eV.", "When HSE06 is made self-consistent with spin–orbit coupling, any gap is still under 0.05 eV.", "The remaining notes are on the crystal's structure and ground state.", "The crystal lies 20 meV per atom above another structure of this formula, one built by analogy with a form of TbAgPb, in space group P6_3mc."]}, "run_times": {"this_property": ["HSE06 single point with band energies (9 atoms, 96 k-points, bands at 5 k-points): 1.8 min on 16 vCPUs (AMD EPYC).", "HSE06+SOC single point with band energies (9 atoms, 96 k-points, bands at 3 k-points): 5.1 min on 32 vCPUs (AMD EPYC).", "Together these used 3.2 vCPU-hours."]}}